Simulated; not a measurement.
{"formula": "Ba2SrAlO", "space_group": "P4/mmm", "property": "Bader charges", "method": {"name": "r²SCAN+rVV10, with Bader's analysis of the density", "program": "our DFT code", "known_error": "In our tests on over 100 crystals, our DFT code's and VASP's mean charges of an element differed by 0.01 e in the median, and by about 0.3 e at most, in perchlorates, where our DFT code's match a calculation with all the electrons."}, "notes": ["A Bader charge is not an oxidation state: in a salt it's usually smaller, and in an alloy it also counts how the atoms share the space.", "Our own script averages the atoms' charges, and gives any maximum of the density on a bond between two like atoms of a non-metal or metalloid to those atoms.", "Electrons between the atoms, as in an electride, count as an atom's unless the density has a maximum there.", "The remaining notes are on the crystal's structure and ground state.", "r²SCAN+rVV10 can give a metal moments that are too large, or that the real one lacks, and can choose the wrong order."], "values": {"mean_charges_e": {"Ba": 1.11, "Sr": 1.29, "Al": -2.0, "O": -1.52}, "mean_basin_volumes_Å3": {"Ba": 30.0, "Sr": 22.1, "Al": 54.6, "O": 16.6}}, "structure": {"cell": {"a": 5.519, "c": 5.034}, "sites": [["Ba", "2e", 0, 0.5, 0.5], ["Sr", "1a", 0, 0, 0], ["Al", "1c", 0.5, 0.5, 0], ["O", "1b", 0, 0, 0.5]], "relaxed_in": "r²SCAN+rVV10", "starting_structure": "a calculated one from the Alexandria database"}, "ground_state": {"method": "r²SCAN+rVV10", "program": "our DFT code", "energy_above_hull_meV_per_atom": 65, "magnetic_order": "antiferromagnetic"}, "run_times": {"this_property": ["Our DFT code, r²SCAN+rVV10 single point with Bader charges (10 atoms, 294 k-points, spin-polarised): 13 s on 16 vCPUs (AMD EPYC)."]}}